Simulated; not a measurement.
{"formula": "LiSr2(CN2)Br3", "space_group": "Fd-3m", "property": "point defect", "of": {"defect": "Mn on Li's site"}, "method": {"name": "r²SCAN supercell at one k-point, searched from several starting structures in PBEsol, corrected for its size, and set against HSE06's band edges", "program": "VASP 6.6.1, with our DFT code for the band edges and the permittivity, and pydefect 0.10.1 for the correction", "known_error": "Twenty-nine levels of Ti to Cu, nearly all in tetrahedral semiconductors, were 0.2 eV from measured ones on average, but both in gaps of over 3.5 eV were 0.8 too high; formation energies were 0.5 eV off for Schottky and Frenkel pairs, nearly all in halides, and a like calculation of neutral oxygen vacancies was 0.8 eV off."}, "notes": ["Only the nearest neighbours are listed, so longer bonds may be left out.", "The remaining notes are on the crystal's structure and ground state.", "The gap in r²SCAN is typically 20 to 30% too narrow, by our tests."], "caution": "Some of these results are doubtful; see the notes after them.", "values": {"stable_charges": null, "transition_levels": null, "formation_energy_with_fermi_level_at_valence_band_top_eV": null, "formation_energy_with_fermi_level_in_mid_gap_eV": null}, "structure": {"origin_choice": 2, "cell": {"a": 14.632}, "sites": [["Li", "16c", 0, 0, 0], ["Sr", "32e", 0.2783, 0.2783, 0.2783], ["C", "16d", 0.5, 0.5, 0.5], ["N", "32e", 0.4517, 0.4517, 0.4517], ["Br", "48f", 0.3211, 0.125, 0.125]], "relaxed_in": "r²SCAN", "starting_structure": "a calculated one from the Materials Project"}, "ground_state": {"method": "r²SCAN", "program": "our DFT code", "energy_above_hull_meV_per_atom": 0, "magnetic_order": "none"}, "notes_on_the_results": {"notes": ["Charges from +4 to −4 were calculated, in a supercell of 72 atoms whose images lie 10.3 Å apart. There, at one mean-value k-point, away from Γ, VASP relaxed 57 defect structures with PBEsol, and then, with r²SCAN, the best at each charge that the defect held. A relaxation stops, often at its first step in the second functional, once it is predicted to gain under 4 meV more in the first or 8 meV in the second, and that gain is counted. One that runs out of steps may have up to 50 meV left. The size correction (after Kumagai and Oba) uses a static permittivity of 12.5.", "The band edges are HSE06's, by our DFT code, 5.2 eV apart. Aligned by the mean electrostatic potential, HSE06's valence-band top lies 0.56 eV below r²SCAN's, and its conduction-band bottom 0.04 eV below r²SCAN's, whose gap is 4.70 eV with the supercell's settings. Unless it is said below, a deep level stays put while those edges move, so its depth changes by that edge's shift.", "The defect's levels aren't settled, since at a charge of +4, +3, +2 and −4 a run didn't finish or didn't settle.", "The study goes on without counting those runs of the defect, so none of the numbers below is settled. That leaves no calculated state at a charge of +4, +3 and +2, though one there may be stable. It may lie far lower, so any formation energy below may be far too high, and any charge beyond those that were calculated is a guess. As the Fermi level rises through the gap, the defect's charge goes from +1 to 0, then −1, then −2. (+1/0) lies 4.20 eV above the valence-band top and 1.02 eV below the conduction-band bottom. (0/−1) lies 4.77 eV above the valence-band top and 0.45 eV below the conduction-band bottom. (−1/−2) lies 5.04 eV above the valence-band top and 0.18 eV below the conduction-band bottom.", "At a charge of +1, with five unpaired electrons and 97% of the atoms' spin on one Mn, it has 6 Br at 2.70 Å, where Li had 6 Br at 2.79 Å. At a charge of 0, with four unpaired electrons and 98% of the atoms' spin on one Mn, it has 6 Br at 2.77 to 2.80 Å, where Li had 6 Br at 2.79 Å. At a charge of −1, with five unpaired electrons and 95% of the atoms' spin on one Mn, it has 1 Li at 2.78 Å, 6 Br at 2.83 to 3.27 Å and 3 Sr at 3.77 to 3.86 Å, where Li had 6 Br at 2.79 Å, and lies 0.6 Å off the site, and one Li atom has moved 2.9 Å towards the defect's site. At a charge of −2, with four unpaired electrons and 94% of the atoms' spin on one Mn, it has 2 Li at 2.59 to 2.80 Å, 3 Br at 2.70 to 3.10 Å and 2 Sr at 3.43 to 3.66 Å, where Li had 6 Br at 2.79 Å (of which 3 Br are now 3.65 to 4.02 Å away), and lies 1.5 Å off the site, and 2 Li atoms have moved 1.5 Å towards the defect's site.", "Formation energy, not settled: 1.08 eV with the Fermi level in mid-gap (−1.53 eV at the valence-band top and 2.03 eV at the conduction-band bottom), under the conditions of growth that favour the defect most, with chemical potentials, counted from the elements at 0 K, of −0.29 eV for Mn and −1.05 eV for Li, in equilibrium with elemental C, N₂ gas at 1000 K and 1 bar, solid Sr₂(CN₂)Br₂ from OQMD, solid SrBr₂ from the Materials Project and solid Mn₃N₂ from the Materials Project. Where the energy is below zero, the defect would form until it had moved the Fermi level.", "At a charge of 0 the defect can capture a hole from the valence-band top, which frees 4.20 eV. Its luminescence isn't settled, since its levels aren't, so these numbers are only for information. The atoms then move, by 3.2 amu^½ Å in mass-weighted distance, and give 0.68 eV to phonons, so the emission peaks at 3.52 eV. Of that relaxation, 0.35 eV is the correction for the cell's size, mostly for the ions' polarisation beyond it. The motion and its forces are only those within the cell. By the forces that set off that motion, the phonons' mean energy is 25 meV, and so the Huang–Rhys factor is 27. That makes the band 0.31 eV wide at half its height in the cold, and 0.46 eV at 300 K. The two states' parabolas cross 4.6 eV up, which is the classical barrier to capture without light. Any error in HSE06's gap passes into these energies.", "At a charge of +4, +3, +2, −1, −2 and −4 at least one starting structure didn't settle, or rearranged the whole cell, and is left out. Where Mn has a partly filled d or f shell, its levels are less sure, since r²SCAN misplaces such a shell. That near the conduction-band bottom, and at so high a charge, (−1/−2) may not lie in the gap at all, given the error of the correction for the cell's size."]}, "run_times": {"this_property": ["Our DFT code, r²SCAN single point (36 atoms, 16 k-points): 15 s on 4 vCPUs (Intel Xeon).", "Our DFT code, HSE06 single point (36 atoms, 2×2×2 k-mesh): 86 s on 16 vCPUs (Intel Xeon).", "Our DFT code, r²SCAN single point with band energies (36 atoms, 3×3×3 k-mesh, bands at 4 k-points): 48 s on 4 vCPUs (Intel Xeon).", "Our DFT code, r²SCAN DFPT Γ-point phonons, permittivity and Born charges with their ground state (36 atoms, 16 k-points, further k-points of its own for the field's response): 2.1 min on 16 vCPUs (Intel Xeon).", "pydefect, finite-size charge corrections, 41 runs: 1 to 4 s each on 4 vCPUs, summing to 95 s.", "Its runs, timed or not, include those on the perfect crystal, and any on an element, but not those behind its hull of competing phases."]}}